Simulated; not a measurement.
{"formula": "TiVN2", "space_group": "P4/mmm", "property": "dilute substitutional solute", "of": {"solute": "Pd"}, "method": {"name": "r²SCAN supercell, relaxed in a fixed cell and corrected for its strain", "program": "dft", "known_error": "In pure non-magnetic metals, plain r²SCAN missed 22 measured heats of solution by 0.13 eV on average and up to 0.5, 32 changes of volume by 0.6 Å³ and up to 3.8, with transition metals' the worst, and 18 bindings with a vacancy by 0.07 eV and up to 0.2, and all three heats at saturation were 0.3 to 0.7 eV too high; no compound was checked; no magnet was checked in this functional."}, "notes": ["One atom of Pd took the place of one of V or N or Ti in an antiferromagnetic supercell of 96 atoms that repeats every 10.3 Å, and the atoms were relaxed in the fixed cell. Each of four unlike sites was calculated.", "No site between the atoms was calculated. Each relaxation kept its starting symmetry, so a lower form with less would have been missed. Zero-point motion and the entropy of vibrations are left out.", "An element's sites are numbered in the order in which the structure lists them.", "The remaining notes are on the crystal's structure and ground state.", "r²SCAN can give a metal moments that are too large, or that the real one lacks, and can choose the wrong order."], "caution": "The crystal's structure or ground state is in some doubt; see the notes after the results.", "values": {"replaces": "V", "heat_of_solution_from_its_element_eV": 3.37, "chemical_potential_of_the_replaced_atom_for_that_heat_from_its_element_eV": -1.68, "heat_of_solution_at_saturation_eV": 3.41, "change_of_volume_Å3_per_solute_atom": 3.7, "solute_moment_μB": 0.2}, "structure": {"cell": {"a": 2.975, "c": 4.195}, "sites": [["Ti", "1a", 0, 0, 0], ["V", "1d", 0.5, 0.5, 0.5], ["N", "1b", 0, 0, 0.5], ["N", "1c", 0.5, 0.5, 0]], "relaxed_in": "r²SCAN", "starting_structure": "an ordered model of a disordered alloy, made by putting other elements into a structure from the Materials Project or the Crystallography Open Database and relaxing it with the learned potential PET-OMat"}, "ground_state": {"method": "r²SCAN", "program": "dft", "energy_above_hull_meV_per_atom": 25, "magnetic_order": "antiferromagnetic"}, "notes_on_the_results": {"notes": ["Its heat of solution on V is 3.37 eV, counted from fcc Pd (space group Fm-3m, ferromagnetic in r²SCAN, unlike the real metal; the moments lower it by about 10 meV per atom). That is for the growth of the host that favours the solute most, with a chemical potential, counted from the element at 0 K, of −1.68 eV for V, in equilibrium with N₂ gas at 1000 K and 1 bar and solid TiN from the Materials Project. It would be 4.00 eV on N1, 4.02 eV on Ti and 4.76 eV on N2, in the growth that favours each. So those differences aren't site preferences. In a growth in which the host is poorest in V, the Pd prefers the site of V to that of Ti by 0.65 eV. In a growth in which the host is poorest in N, the Pd prefers the site of N1 to that of V by 0.48 eV. In a growth in which the host is poorest in Ti, the Pd prefers the site of V to that of Ti by 0.65 eV. At saturation the heat on V is 3.41 eV, with chemical potentials, counted from the elements at 0 K, of −0.04 eV for Pd and −1.68 eV for V, in equilibrium with N₂ gas at 1000 K and 1 bar, solid TiN from the Materials Project and solid TiPd₈ (structure by analogy). That heat depends on how stable solid TiPd₈ really is, for which only a predicted structure was used. The higher that is, the less dissolves. The host lies 25 meV per atom above its competing phases, which set the chemical potentials. Its own atoms' are on average that much higher, and one element's may be several times that, which would shift the heats.", "Relaxing moves the nearest atoms: 6 N by 0.16 Å outwards on average. By the cell's stress and the host's bulk modulus, each atom of Pd would swell the crystal by 3.7 Å³, or 40% of a mean atom's volume. The Pd has a moment of 0.19 μB. A real solute's may fluctuate or be screened, which this calculation can't show, and its size and heat depend on it. The cell has a net moment of 2.09 μB, along the solute's.", "The remaining notes are on the crystal's structure and ground state.", "In its magnetic order, a distortion strains the crystal by up to 0.3%, which is averaged out in the structure that is given."]}, "run_times": {"this_property": ["Choice of a supercell: 3 s on 16 vCPUs (AMD EPYC).", "r²SCAN single point, 15 runs (spin-polarised): from 13 s (8 atoms, 2,304 k-points) to 10 min (96 atoms, 192 k-points) on 16 vCPUs (AMD EPYC), summing to 46 min.", "r²SCAN relaxation in a fixed cell, 8 runs (96 atoms, 3×3×3 k-mesh, spin-polarised): from 1.9 min to 4.5 min (both of those: 6 steps) on 16 vCPUs (AMD EPYC), summing to 27 min.", "Together these used 20 vCPU-hours.", "Its runs, timed or not, include those on the perfect crystal, but not any shared ones behind its elements' energies and its competing phases."]}}